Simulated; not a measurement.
{"formula": "Sm(NH2SO3)3·H2O", "space_group": "P-1", "property": "one free layer's structure and bands, and the energy to peel it off the crystal", "method": {"name": "r²SCAN+rVV10, with HSE06 for the gap that is marked so", "program": "our DFT code", "known_error": "In our tests its exfoliation energies lay within the wide scatter of measurements for three crystals and 35% under the one measurement for a fourth, the gaps of 11 monolayers were on average a fifth narrower than tunnelling spectra give on a substrate (which itself narrows them), and the ionisation energies of three dichalcogenides were within 0.15 eV of the usual values on a substrate, so that with the narrow gaps their affinities came out 0.4 to 0.6 eV too large, while wide-gap BN's ionisation energy was 1.5 eV too small. Those tests were all without HSE06."}, "notes": ["The layers touch through hydrogen atoms and may be held by hydrogen bonds, which hold none of the crystals in our tests.", "The band edges leave out the 4f levels of Sm, which may really lie in the gap and set the ionisation energy or the affinity.", "The layer's values leave out spin–orbit coupling.", "The shortest contact between the crystal's layers is N–H.", "The layer was relaxed with about 14 Å of vacuum between its images, keeping its symmetry, and wasn't tested for distortions or unstable vibrations. Its cell is converged to about 0.3% by its stress, with any steps made between relaxations in fixed cells.", "The space group and the ground state are the bulk crystal's, as are the sizes of the errors in the later notes, though their warnings about the method hold for the layer too.", "The remaining notes are on the crystal's structure and ground state.", "Sm is calculated as trivalent, with its 4f electrons held in the core, so their moment and levels are left out. Its PAW file is pslibrary's, regenerated with an added f projector that was set by agreement with VASP.", "Sm's empty 4f level may really lie below the conduction band, and narrow the gap.", "The gap in r²SCAN+rVV10 is usually too narrow, unless a real 4f level lies inside it."], "caution": "Some of these results are doubtful; see the notes after them.", "values": {"exfoliation_energy_meV_per_Å2": 25.2, "exfoliation_energy_meV_per_atom": 31, "layer_band_gap_eV": 5.77, "layer_gap_is_direct": true, "layer_valence_top_at": "Γ", "layer_conduction_bottom_at": "Γ", "layer_band_gap_hse06_eV": 6.91, "layer_ionisation_energy_eV": 7.19, "layer_electron_affinity_eV": 1.41, "layer_magnetic_order_without_4f_moments": "none", "layer_thickness_between_outermost_nuclei_Å": 7.59, "layer_strain_when_freed_percent": {"least": -0.3, "greatest": 0.6}, "layer_spacing_in_the_crystal_Å": 8.44, "shortest_contact_between_layers_Å": 1.84}, "structure": {"free_layer": {"layer_group_in_its_standard_setting": "p-1", "cell": {"a": 6.677, "b": 9.291, "gamma": 96.2}, "columns": ["element", "x", "y", "height_Å"], "atoms": [["Sm", 0.8432, 0.2138, -0.693], ["Sm", 0.1568, 0.7862, 0.693], ["N", 0.0021, 0.9049, -3.613], ["N", 0.3606, 0.437, -2.254], ["N", 0.5912, 0.7401, -2.189], ["N", 0.4088, 0.2599, 2.189], ["N", 0.6394, 0.563, 2.254], ["N", 0.9979, 0.0951, 3.613], ["H", 0.046, 0.8049, -3.797], ["H", 0.7441, 0.2241, -3.587], ["H", 0.8632, 0.8913, -3.181], ["H", 0.3564, 0.3877, -3.161], ["H", 0.5515, 0.1338, -2.99], ["H", 0.4761, 0.7903, -2.579], ["H", 0.5524, 0.6305, -2.123], ["H", 0.373, 0.361, -1.532], ["H", 0.627, 0.639, 1.532], ["H", 0.4476, 0.3695, 2.123], ["H", 0.5239, 0.2097, 2.579], ["H", 0.4485, 0.8662, 2.99], ["H", 0.6435, 0.6123, 3.161], ["H", 0.1368, 0.1087, 3.181], ["H", 0.2559, 0.7759, 3.587], ["H", 0.954, 0.1951, 3.797], ["S", 0.1636, 0.9908, -2.59], ["S", 0.1569, 0.521, -2.03], ["S", 0.6675, 0.8131, -0.782], ["S", 0.3325, 0.1869, 0.782], ["S", 0.8431, 0.479, 2.03], ["S", 0.8364, 0.0092, 2.59], ["O", 0.3538, 0.0077, -3.307], ["O", 0.1552, 0.6195, -3.141], ["O", 0.6602, 0.2119, -2.805], ["O", 0.0818, 0.1275, -2.284], ["O", 0.9758, 0.4156, -1.99], ["O", 0.1818, 0.9065, -1.357], ["O", 0.7308, 0.9632, -1.146], ["O", 0.1959, 0.5888, -0.719], ["O", 0.8321, 0.7324, -0.353], ["O", 0.4889, 0.1982, -0.26], ["O", 0.5111, 0.8018, 0.26], ["O", 0.1679, 0.2676, 0.353], ["O", 0.8041, 0.4112, 0.719], ["O", 0.2692, 0.0368, 1.146], ["O", 0.8182, 0.0935, 1.357], ["O", 0.0241, 0.5844, 1.99], ["O", 0.9182, 0.8725, 2.284], ["O", 0.3398, 0.7882, 2.805], ["O", 0.8448, 0.3805, 3.141], ["O", 0.6462, 0.9923, 3.307]], "relaxed_in": "r²SCAN+rVV10"}, "bulk_crystal": {"cell": {"a": 6.694, "b": 9.29, "c": 9.234, "alpha": 69, "beta": 83.77, "gamma": 75.35}, "sites": [["Sm", "2i", 0.1335, 0.0864, 0.1869], ["N", "2i", 0.1293, 0.5725, 0.2351], ["N", "2i", 0.3221, 0.2597, 0.6481], ["N", "2i", 0.436, 0.7272, 0.6557], ["H", "2i", 0.0251, 0.377, 0.7738], ["H", "2i", 0.1849, 0.4122, 0.1543], ["H", "2i", 0.1713, 0.5518, 0.3455], ["H", "2i", 0.3353, 0.3623, 0.0244], ["H", "2i", 0.3686, 0.2495, 0.5421], ["H", "2i", 0.4151, 0.3139, 0.6807], ["H", "2i", 0.421, 0.8112, 0.7056], ["H", "2i", 0.4599, 0.6173, 0.7397], ["S", "2i", 0.2287, 0.758, 0.5576], ["S", "2i", 0.2594, 0.6959, 0.111], ["S", "2i", 0.3006, 0.0938, 0.7812], ["O", "2i", 0.0427, 0.7644, 0.6584], ["O", "2i", 0.1732, 0.7318, 0.96], ["O", "2i", 0.1539, 0.0385, 0.7199], ["O", "2i", 0.2254, 0.9136, 0.4382], ["O", "2i", 0.2333, 0.8383, 0.1507], ["O", "2i", 0.2211, 0.1407, 0.9158], ["O", "2i", 0.2314, 0.3313, 0.1046], ["O", "2i", 0.2655, 0.6271, 0.5014], ["O", "2i", 0.4734, 0.6056, 0.1274], ["O", "2i", 0.505, 0.0273, 0.1852]], "relaxed_in": "r²SCAN+rVV10", "starting_structure": "a calculated one from the Materials Project"}}, "ground_state": {"method": "r²SCAN+rVV10", "program": "our DFT code", "energy_above_hull_meV_per_atom": 73, "magnetic_order_without_4f_moments": "none"}, "notes_on_the_results": {"notes": ["The layer changes its shape when it's freed, with atoms moving by up to 0.8 Å.", "Where the edges lie is less sure than the gap, since other valleys may come close.", "In HSE06, by our DFT code, at the same positions and without spin–orbit coupling, the layer's gap is 6.91 eV, direct or nearly so. The crystal's gap in HSE06 is 7.07 eV.", "The lowest empty level lies so near the vacuum's that it may be a diffuse state, which spreads out from the layer's faces. Its depth, and so the gap and the affinity, can depend much on the functional."]}, "run_times": {"this_property": ["Our DFT code, r²SCAN+rVV10 single point, 14 runs (50 atoms): from 14 s to 18 s (both of those: 48 k-points) on 16 vCPUs (AMD EPYC), summing to 3.8 min.", "Our DFT code, r²SCAN+rVV10 relaxation in a fixed cell, 8 runs (50 atoms): from 30 s (12 k-points, cell with vacuum, 8 steps) to 55 s (48 k-points, 12 steps) on 16 vCPUs (AMD EPYC), summing to 5.7 min.", "Our DFT code, r²SCAN+rVV10 single point with band energies, 2 runs (50 atoms, 12 k-points, cell with vacuum): 30 s (bands at 16 k-points) and 59 s (bands at 68 k-points) on 16 vCPUs (AMD EPYC).", "Our DFT code, HSE06 single point (50 atoms, 6 k-points, cell with vacuum): 4.5 min on 32 vCPUs (AMD EPYC).", "Our DFT code, HSE06 single point with band energies (50 atoms, 12 k-points, bands at 1 k-point): 3.9 min on 16 vCPUs (AMD EPYC).", "Together these used 6.4 vCPU-hours."]}}